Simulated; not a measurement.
{"formula": "Hg2P2Se6", "space_group": "C2/c", "property": "point defect", "of": {"defect": "Sb on Se's site", "site": ["Se", "8f", 0.1279, 0.1996, 0.6124]}, "method": {"name": "HSE06 supercell at one k-point, with the atoms held where r²SCAN+rVV10 left them after a search in PBEsol, and corrected for its size", "program": "VASP 6.6.1, with our DFT code for the band gap and the permittivities, and pydefect 0.10.1 for the correction"}, "notes": ["Charges from +3 to −1 were calculated, in a supercell of 60 atoms whose images lie 11.4 Å apart. There, at one mean-value k-point, away from Γ, VASP relaxed 18 defect structures with PBEsol, and then, with r²SCAN+rVV10, the best at each charge that the defect held. A relaxation stops, often at its first step in the second functional, once it is predicted to gain under 4 meV more in the first or 8 meV in the second, and that gain is counted. One that runs out of steps may have up to 50 meV left. The size correction (after Kumagai and Oba) uses a static permittivity taken as 7.7 to 17.9 by axis. In our DFT code's perturbation theory with r²SCAN a polar vibration is too near zero in frequency to fix the permittivity, and that vibration is taken as real and very soft. Of three sites it is on the one that is lowest at a charge of −1, by 0.01 and 0.14 eV in PBEsol. Its other charges were started only there, and on another site its levels may differ.", "Only the nearest neighbours are listed, so longer bonds may be left out.", "The remaining notes are on the crystal's structure and ground state.", "The gap in r²SCAN+rVV10 is typically 20 to 30% too narrow, by our tests."], "caution": "Some of these results are doubtful; see the notes after them.", "values": {"host_band_gap_eV": 1.9, "stable_charges": null, "transition_levels": [{"charges": "+3/+1", "above_valence_band_eV": null, "below_conduction_band_eV": null}, {"charges": "+1/-1", "above_valence_band_eV": null, "below_conduction_band_eV": null}]}, "structure": {"cell": {"a": 6.572, "b": 11.445, "c": 13.691, "beta": 98.28}, "sites": [["Hg", "8f", 0.1765, 0.0918, 0.4393], ["P", "8f", 0.206, 0.2339, 0.9168], ["Se", "8f", 0.1188, 0.4186, 0.1227], ["Se", "8f", 0.1279, 0.1996, 0.6124], ["Se", "8f", 0.2142, 0.1096, 0.1583]], "relaxed_in": "r²SCAN+rVV10", "starting_structure": "a measured one from the Crystallography Open Database"}, "ground_state": {"method": "r²SCAN+rVV10", "program": "our DFT code", "energy_above_hull_meV_per_atom": 0, "magnetic_order": "none"}, "notes_on_the_results": {"notes": ["VASP then ran HSE06 on four of the defect's structures and on the perfect cell, with the atoms held. Those are the states that were stable in r²SCAN or might become so, and the hybrid hasn't tested any other charge. The valence-band top is the perfect cell's highest level, moved by r²SCAN's step from its k-point to the true top, and the gap of 1.9 eV is HSE06's by our DFT code. These values leave out spin–orbit coupling, which narrows the ground state's gap by 0.04 eV.", "As the Fermi level rises through the gap, the defect's charge seems to go from +3 to +1, then −1. (+3/+1) isn't settled, and came out 0.53 eV above the valence-band top and 1.37 eV below the conduction-band bottom. It takes more than one electron at once (negative U), and there the charge +2 lies 0.45 eV higher. (+1/−1) isn't settled: at a charge of 0, the search for a trapped hole found only one that has at most a quarter of its orbital on any one atom, and whose depth this method can't give. Such a carrier can still be a small polaron that one atom shares with its neighbours. By r²SCAN or r²SCAN+rVV10, with the self-interaction taken out, most that we examined had over two thirds of their orbital on seven atoms. Whatever that state's energy, the charges +1 and −1 cross 0.95 eV above the valence-band top and 0.95 eV below the conduction-band bottom, so the acceptor level is at least that deep. The charge of +1 may not be stable at all, since the state at a charge of 0 may lie lower.", "Counting from the valence-band top, the study from r²SCAN+rVV10's energies, in the same gap, has (+3/+1) at 0.46 eV; (+1/−1) unsettled at 0.85 eV.", "At a charge of −1, it has 1 P at 2.53 Å and 2 Hg at 2.68 to 2.71 Å, where Se had 1 P at 2.21 Å and 2 Hg at 2.73 to 2.85 Å, and lies 0.3 Å off the site. At a charge of +1, it has 1 Hg at 2.73 Å, 2 Se at 2.77 to 2.85 Å and 1 P at 2.88 Å, where Se had 1 P at 2.21 Å and 1 Hg at 2.85 Å, and lies 1.1 Å off the site, and 2 Hg atoms have moved 1.4 to 1.5 Å off their sites. At a charge of +3, it has 4 Se at 2.67 to 2.93 Å, where Se had 1 P at 2.21 Å (of which 1 P is now 3.50 Å away), and lies 1.6 Å off the site, and one Hg atom has moved 1.0 Å away from the defect's site."], "on_the_method": {"known_error": "Only two deep acceptors' levels were checked, which were 0.06 and 0.13 eV deeper than measured."}}, "run_times": {"this_property": ["Our DFT code, r²SCAN single point (20 atoms, 24 k-points): 17 s on 4 vCPUs (AMD EPYC).", "Our DFT code, r²SCAN single point (20 atoms, 105 k-points): 13 s on 16 vCPUs (AMD EPYC).", "Our DFT code, r²SCAN single point with band energies, 3 runs (20 atoms): from 7 s (45 k-points, bands at 4 k-points) to 27 s (24 k-points, bands at 67 k-points) on 16 vCPUs, summing to 53 s.", "Our DFT code, r²SCAN single point with band energies, 2 runs (20 atoms, 24 k-points): 19 s (bands at 5 k-points) and 24 s (bands at 8 k-points) on 4 vCPUs (AMD EPYC).", "Our DFT code, HSE06 single point with band energies (20 atoms, 30 k-points, bands at 4 k-points): 3.0 min on 32 vCPUs (Intel Xeon).", "Our DFT code, r²SCAN DFPT Γ-point phonons, permittivity and Born charges with their ground state (20 atoms, 50 k-points, further k-points of its own for the field's response): 1.8 min on 16 vCPUs (AMD EPYC).", "pydefect, finite-size charge corrections, 42 runs: 2 to 6 s each on 4 vCPUs, summing to 1.9 min.", "Its runs, timed or not, include those on the perfect crystal, and the semilocal search for the defect's structures."]}}